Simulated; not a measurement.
{"series": "Sc(N(CH3)2)2* → Sc(CH3NCH2)(N(CH3)2)* + H*, on the clean faces of conductors", "what_changes": "the face", "about": "These values are gathered from the members' own records, and the series may have further members that aren't given here. A pair of members is compared in the methods that have both. The methods disagree on it if two put it in opposite orders, each by more than any stated margin, and it's otherwise too close to tell if one is within that margin. Signs are counted likewise. A percentage is null where the mean size is within the margin. Agreement between methods doesn't show that they're right.", "quantities": [{"quantity": "the reaction's energy, in eV", "methods_and_checks": ["Plane-wave PAW DFT. rev-vdW-DF2 made the structures and vibrations, from starts that learned potentials proposed, and r²SCAN+rVV10, optB88-vdW and RPBE are single points on those structures. optB88-vdW is close kin to rev-vdW-DF2, so their agreement shows little, and RPBE has no dispersion, so it binds large fragments too weakly. A star marks what is adsorbed. Each fragment is alone in its cell on a clean face, where a film that grows is crowded and rough. Energies are electronic, with no zero-point energy unless they say so. Against 9 binding energies of H, O and small molecules on Ru, Rh and Ir, derived from measurements, the mean absolute error was 0.33 eV (29% of the mean size) in rev-vdW-DF2, 0.49 (43%) in r²SCAN+rVV10, 0.33 (29%) in optB88-vdW and 0.29 (25%) in RPBE. In rev-vdW-DF2, all of them were too strong. RPBE's error is mostly that of NH₃ and two alkanes, which it binds too weakly or not at all. In rev-vdW-DF2, 7 differences between them of over 0.2 eV (0.61 on average) were 25% off, and 100% had the right sign. So rev-vdW-DF2 missed our pass mark (0.2 eV and 25%, with differences under 50% off and 85% right in sign). Trends between faces are barely tested. No measured case had a halogen, a precursor or a large ligand, or was on Mo or a compound. In all 26 whole reactions that were checked against tabulated enthalpies (of metal halides, carbonyls and RuO₄), all four methods put the way from the gaseous precursor to the film too far uphill, by a mean 1.6 to 1.9 eV a molecule (47% to 57% of the mean size). Their spread doesn't show this error, and how it's shared among the steps is unknown."], "members": [{"member": "Al₃Sc(111)", "rev-vdW-DF2": -0.03, "r²SCAN+rVV10": -0.05, "optB88-vdW": -0.02, "RPBE": 0.16}, {"member": "ScSi(010)", "rev-vdW-DF2": -0.44, "r²SCAN+rVV10": -0.5, "optB88-vdW": -0.49, "RPBE": -0.41}], "agreement": {"margin": 0.05, "all methods but RPBE": {"on_each_member's_sign": {"agree": 1, "disagree": 0, "too_close_to_tell": 1}, "on_each_pair's_order": {"agree": 1, "disagree": 0}}, "all methods": {"on_each_member's_sign": {"agree": 1, "disagree": 0, "too_close_to_tell": 1}, "on_each_pair's_order": {"agree": 1, "disagree": 0}}, "r²SCAN+rVV10 against rev-vdW-DF2": {"on_each_member's_sign": {"agree": 1, "disagree": 0, "too_close_to_tell": 1}, "on_each_pair's_order": {"agree": 1, "disagree": 0}, "mean_difference": -0.04, "mean_absolute_difference_as_percent_of_the_mean_size": 17.0, "mean_absolute_difference_in_changes_between_members_as_percent_of_their_mean_size": 9.8}, "optB88-vdW against rev-vdW-DF2": {"on_each_member's_sign": {"agree": 1, "disagree": 0, "too_close_to_tell": 1}, "on_each_pair's_order": {"agree": 1, "disagree": 0}, "mean_difference": -0.02, "mean_absolute_difference_as_percent_of_the_mean_size": 12.8, "mean_absolute_difference_in_changes_between_members_as_percent_of_their_mean_size": 14.6}, "RPBE against rev-vdW-DF2": {"on_each_member's_sign": {"agree": 1, "disagree": 0, "too_close_to_tell": 1}, "on_each_pair's_order": {"agree": 1, "disagree": 0}, "mean_difference": 0.11, "mean_absolute_difference_as_percent_of_the_mean_size": 46.8, "mean_absolute_difference_in_changes_between_members_as_percent_of_their_mean_size": 39.0}}}, {"quantity": "the barrier, as the rise from the reactants to the highest of them, the top and the products, in eV", "methods_and_checks": ["Plane-wave PAW DFT. rev-vdW-DF2 made the structures and vibrations, from starts that learned potentials proposed, and r²SCAN+rVV10, optB88-vdW and RPBE are single points on those structures. optB88-vdW is close kin to rev-vdW-DF2, so their agreement shows little, and RPBE has no dispersion, so it binds large fragments too weakly. A star marks what is adsorbed. Each fragment is alone in its cell on a clean face, where a film that grows is crowded and rough. Energies are electronic, with no zero-point energy unless they say so. Against 15 barriers of small molecules on Ru, Rh, Ir and NiAl, derived from measurements (three are those of functionals that match molecular beams, one of them RPBE), the mean absolute error was 0.41 eV (46% of the mean size) in rev-vdW-DF2, 0.50 (55%) in r²SCAN+rVV10, 0.35 (39%) in optB88-vdW and 0.16 (18%) in RPBE. On average rev-vdW-DF2 put the 7 from the gas 0.56 eV (77%) too low, the 5 splittings on the surface 0.29 eV (31%) too low and the 3 recombinations 0.28 eV (22%) too high. In rev-vdW-DF2, 29 differences between them of over 0.2 eV (0.87 on average) were 58% off, and 86% had the right sign. So rev-vdW-DF2 missed our pass mark (0.2 eV and 25%, with differences under 50% off and 85% right in sign). RPBE met it. Trends between faces are barely tested. No measured case had a halogen, a precursor or a large ligand, or was on Mo or a silicide. In all 26 whole reactions that were checked against tabulated enthalpies (of metal halides, carbonyls and RuO₄), all four methods put the way from the gaseous precursor to the film too far uphill, by a mean 1.6 to 1.9 eV a molecule (47% to 57% of the mean size). Their spread doesn't show this error, and how it's shared among the steps is unknown."], "members": [{"member": "Al₃Sc(111)", "rev-vdW-DF2": 0.82, "r²SCAN+rVV10": 0.89, "optB88-vdW": 0.86, "RPBE": 0.94}, {"member": "ScSi(010)", "rev-vdW-DF2": 0.54, "r²SCAN+rVV10": 0.67, "optB88-vdW": 0.55, "RPBE": 0.64}], "agreement": {"margin": 0.05, "all methods but RPBE": {"on_each_member's_sign": {"agree": 2, "disagree": 0}, "on_each_pair's_order": {"agree": 1, "disagree": 0}}, "all methods": {"on_each_member's_sign": {"agree": 2, "disagree": 0}, "on_each_pair's_order": {"agree": 1, "disagree": 0}}, "r²SCAN+rVV10 against rev-vdW-DF2": {"on_each_member's_sign": {"agree": 2, "disagree": 0}, "on_each_pair's_order": {"agree": 1, "disagree": 0}, "mean_difference": 0.1, "mean_absolute_difference_as_percent_of_the_mean_size": 14.7, "mean_absolute_difference_in_changes_between_members_as_percent_of_their_mean_size": 21.4}, "optB88-vdW against rev-vdW-DF2": {"on_each_member's_sign": {"agree": 2, "disagree": 0}, "on_each_pair's_order": {"agree": 1, "disagree": 0}, "mean_difference": 0.025, "mean_absolute_difference_as_percent_of_the_mean_size": 3.7, "mean_absolute_difference_in_changes_between_members_as_percent_of_their_mean_size": 10.7}, "RPBE against rev-vdW-DF2": {"on_each_member's_sign": {"agree": 2, "disagree": 0}, "on_each_pair's_order": {"agree": 1, "disagree": 0}, "mean_difference": 0.11, "mean_absolute_difference_as_percent_of_the_mean_size": 16.2, "mean_absolute_difference_in_changes_between_members_as_percent_of_their_mean_size": 7.1}}}]}